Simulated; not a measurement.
{"formula": "Ge2TeSe", "space_group": "R3m", "property": "lattice thermal conductivity", "of": {"temperature_K": 300}, "method": {"name": "the phonons' Boltzmann equation with three-phonon, four-phonon and isotope scattering, and wave-like tunnelling between branches, on forces from r²SCAN+rVV10", "program": "The DFT code, phono3py 4.13 and FourPhonon 1.3, with our own scripts for the force constants", "known_error": "In our test of r²SCAN+rVV10 near 300 K on 14 crystals of layers or chains, and none of molecules, it was typically a factor of 1.4 from the measured value, and mostly too high."}, "notes": ["Te and Se are ordered here on sites with like surroundings, over which a real sample may mix them at random. The conductivity is the ordered model's. Scattering by disorder is left out, so the disordered alloy's may be several times lower, above all where it mixes unlike masses.", "The conductivity is a mean over directions, for the perfect lattice as it is at 0 K, whether or not that survives to this temperature.", "The force constants were fitted to the forces in 150 randomly displaced supercells, with Born charges found by perturbation theory with r²SCAN.", "Across weak bonds the value is the least sure: in three layered crystals, other random supercells moved it by 11 to 24%, and the ratio of the best direction to the worst by up to 37%.", "The strongest bonds set the cubic forces' share, which says little of a loosely held atom.", "The carriers' medians are weighted by the heat that each mode carries, and that of the free path needn't be the product of the other two. These medians follow whichever modes still carry the heat, so more scattering can raise them.", "The carriers' speed along a direction is only its part that way, and the figures that name no direction are of the mean.", "Branches are counted from the lowest at each wavevector.", "The phonons' mesh has 3,969 wavevectors, and a listed mode's share of the heat is that of all its equivalent wavevectors together. The modes nearest Γ also stand for the longer waves that the mesh misses, so their shares, and those of the lowest frequencies, depend on the mesh.", "Tunnelling between branches is in the conductivity, and is left out of the shares of the heat and of the medians.", "The grains' walls are taken to scatter every phonon. The values by axis within one grain have the bulk crystal's tunnelling.", "An element's sites are numbered in the order in which the structure lists them.", "Wavevectors q are in the reciprocal axes of the conventional cell.", "The values leave out spin–orbit coupling.", "The remaining notes are on the crystal's structure and ground state.", "With spin–orbit coupling a gap in r²SCAN+rVV10 is usually too narrow, so it needn't be nearer the real one than the gap without."], "caution": "The crystal's structure or ground state is in some doubt; see the notes after the results.", "structure": {"cell": {"a": 3.941, "c": 23.933}, "sites": [["Ge", "3a", 0, 0, 0], ["Ge", "3a", 0, 0, 0.17], ["Te", "3a", 0, 0, 0.5681], ["Se", "3a", 0, 0, 0.3864]], "relaxed_in": "r²SCAN+rVV10", "starting_structure": "a calculated one from the Alexandria database"}, "values": {"conductivity_W_per_m_K": 2.9, "conductivity_by_axis_W_per_m_K": {"a": 4.0, "b": 4.0, "c": 0.68}, "isotopically_pure_conductivity_W_per_m_K": 3.0, "conductivity_in_100_nm_grains_W_per_m_K": 2.2, "conductivity_by_axis_within_one_100_nm_grain_W_per_m_K": {"a": 3.1, "b": 3.1, "c": 0.5}, "frequency_below_which_heat_is_carried_in_100_nm_grains_cm-1": {"50%": 58, "90%": 89}, "percent_of_heat_by_the_lowest_three_branches_in_100_nm_grains": 66, "lattice_thermal_diffusivity_mm2_per_s": 1.9, "isochoric_heat_capacity_MJ_per_m3_K": 1.5, "heat_carriers": {"median_free_path_nm": 14, "median_speed_km_per_s": 1.5, "median_lifetime_ps": 8.9, "percent_of_heat_capacity_that_carries_half_the_heat": 4.3}, "heat_carriers_along_the_best_direction": {"median_speed_km_per_s": 1.3, "median_lifetime_ps": 8.7, "percent_of_heat_capacity_that_carries_half_the_heat": 2.9}, "heat_carriers_along_the_worst_direction": {"median_speed_km_per_s": 0.87, "median_lifetime_ps": 14, "percent_of_heat_capacity_that_carries_half_the_heat": 0.52}, "frequency_below_which_heat_is_carried_cm-1": {"50%": 49, "90%": 86}, "percent_of_heat_by_frequency_cm-1": {"0 to 20": 17, "20 to 40": 23, "40 to 60": 21, "60 to 80": 25, "80 to 100": 9, "100 to 120": 0, "over 120": 5}, "percent_of_heat_by_branch": {"1": 14, "2": 29, "3": 29, "4": 7, "5": 7, "6": 8, "7 to 12": 5}, "modes_that_carry_the_most_heat": [{"branch": 3, "at": "q = (1/21, 0, 0)", "equivalent_wavevectors": 6, "frequency_cm-1": 18, "speed_km_per_s": 3.7, "lifetime_ps": 83, "percent_of_heat": 4.6}, {"branch": 2, "at": "q = (1/21, 0, 0)", "equivalent_wavevectors": 6, "frequency_cm-1": 10, "speed_km_per_s": 2.2, "lifetime_ps": 130, "percent_of_heat": 2.5}, {"branch": 3, "at": "q = (0, 1/21, 1/3)", "equivalent_wavevectors": 6, "frequency_cm-1": 22, "speed_km_per_s": 3.4, "lifetime_ps": 42, "percent_of_heat": 1.8}, {"branch": 3, "at": "q = (1/21, 0, 1/3)", "equivalent_wavevectors": 6, "frequency_cm-1": 20, "speed_km_per_s": 3.2, "lifetime_ps": 47, "percent_of_heat": 1.8}, {"branch": 3, "at": "q = (1/21, 1/21, 1/3)", "equivalent_wavevectors": 12, "frequency_cm-1": 32, "speed_km_per_s": 3.2, "lifetime_ps": 23, "percent_of_heat": 1.4}, {"branch": 2, "at": "q = (1/21, 1/21, 1/3)", "equivalent_wavevectors": 12, "frequency_cm-1": 19, "speed_km_per_s": 2.2, "lifetime_ps": 36, "percent_of_heat": 1.1}, {"branch": 3, "at": "q = (1/21, 1/21, 0)", "equivalent_wavevectors": 6, "frequency_cm-1": 30, "speed_km_per_s": 3.4, "lifetime_ps": 28, "percent_of_heat": 1.0}, {"branch": 1, "at": "q = (1/21, 0, 0)", "equivalent_wavevectors": 6, "frequency_cm-1": 7, "speed_km_per_s": 1.9, "lifetime_ps": 68, "percent_of_heat": 1.0}], "heat_capacity_weighted_anharmonic_linewidth_percent_of_frequency": 1.8, "cubic_forces_at_classical_thermal_displacements_percent_of_harmonic": 19, "four_phonon_percent_of_heat_carrying_phonons_scattering": 11, "tunnelling_percent_of_conductivity": 2}, "measured": ["Measured on Ge2TeSe (alloy, R3m): thermal conductivity 1 W/(m K) (300 K, less the electrons' part)."], "ground_state": {"method": "r²SCAN+rVV10", "program": "dft", "energy_above_hull_meV_per_atom": 85, "magnetic_order": "none"}, "notes_on_the_results": {"notes": ["The conductivity would be 16% higher without four-phonon scattering, and 10% lower in the relaxation-time approximation.", "Our own correction for the longest sound waves, which phono3py's mesh samples poorly, gives 7% of the conductivity.", "By the fitted force constants, the lowest optical mode at Γ is 52 cm⁻¹, moving the atoms mostly perpendicular to c, with 47% of its kinetic energy on Ge (31% on Ge1 and 16% on Ge2), 27% on Te and 26% on Se; and the lowest mode of the waves that double the cell, at q = (0, 0, 3/2), is 20 cm⁻¹, moving the atoms mostly perpendicular to c, with 41% of its kinetic energy on Ge (22% on Ge2 and 19% on Ge1), 38% on Te and 20% on Se. Under 40 cm⁻¹ the fit can be off by tens of cm⁻¹, and can hide a weak instability.", "A separate calculation of its harmonic spectrum, by frozen waves, found no imaginary mode at its own wavevectors.", "The remaining notes are on the crystal's structure and ground state.", "Another structure of this formula, one from the Materials Project in space group R-3m, whose strongest bonds, judged by their lengths, form a three-dimensional network, lies 11 meV per atom below the crystal.", "In r²SCAN+rVV10, a gap as narrow as this crystal's is often half the real one, or less."]}, "run_times": {"this_property": ["Drawing of randomly displaced supercells: 1 s on 4 vCPUs (AMD EPYC).", "r²SCAN+rVV10 single point, 154 runs: from 10 s (16 atoms, 48 k-points) to 48 s (32 atoms, 60 k-points) on 16 vCPUs (AMD EPYC), summing to 53 min.", "r²SCAN DFPT permittivity and Born charges with their ground state (4 atoms, 256 k-points, 864-point k-mesh for the density and further k-points of its own for the field's response): 77 s on 4 vCPUs (AMD EPYC).", "phono3py and FourPhonon, phonon Boltzmann transport with three-phonon scattering and randomly sampled four-phonon processes, after a fit of force constants to given forces (4 atoms, 3,969 three-phonon q-points): 6.2 min on 16 vCPUs (AMD EPYC).", "Together these used 16 vCPU-hours."]}}